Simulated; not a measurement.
{"formula": "In2Ga4O9", "space_group": "P-3c1", "property": "band gap under pressure", "method": {"name": "r²SCAN, from cells of slightly less and more volume with the shape and atoms relaxed, at 0 K", "program": "dft", "known_error": "In our tests of r²SCAN on nine mostly stiff crystals without moments, the gap's dE/d ln V was on average 1.0 eV from the measured one and its dE/dP 7 meV per GPa, though a soft crystal's error per GPa can be many times that."}, "notes": ["The remaining notes are on the crystal's structure and ground state.", "The gap in r²SCAN is typically 20 to 30% too narrow, by our tests."], "structure": {"cell": {"a": 5.158, "c": 13.838}, "sites": [["In", "4c", 0, 0, 0.1397], ["Ga", "4d", "1/3", "2/3", 0.019], ["Ga", "4d", "1/3", "2/3", 0.3108], ["O", "6f", 0.6785, 0, 0.25], ["O", "12g", 0.0295, 0.3876, 0.419]], "relaxed_in": "r²SCAN", "starting_structure": "a calculated one from the Alexandria database"}, "values": {"gap_slope_with_pressure_meV_per_GPa": 42.9, "gap_slope_with_log_volume_eV": -8.99, "least_direct_gap_slope_with_log_volume_eV": -9.05, "hydrostatic_bulk_modulus_GPa": 209}, "ground_state": {"method": "r²SCAN", "program": "dft", "energy_above_hull_meV_per_atom": 51, "band_gap_eV": 2.7, "magnetic_order": "none"}, "notes_on_the_results": {"notes": ["With 2% less and more volume (steps of 0.02 in ln V), and the shape and atoms relaxed, the pressure changes by +4.37 and −4.00 GPa, which is a bulk modulus of 209 GPa. Each 1% of volume changes a by 0.29% and c by 0.43%.", "The r²SCAN gap changes by +180 meV when squeezed and by −179 meV when stretched, so dE/d ln V is −8.99 eV and dE/dP is 42.9 meV per GPa.", "The least direct gap changes by +181 meV when squeezed and by −181 meV when stretched, so its dE/d ln V is −9.05 eV and its dE/dP is 43.2 meV per GPa."]}, "run_times": {"this_property": ["r²SCAN relaxation in a fixed cell, 5 runs (30 atoms, 144 k-points): from 9 s (1 step) to 33 s (5 steps) on 16 vCPUs (AMD EPYC), summing to 1.7 min.", "r²SCAN single point with band energies, 3 runs (30 atoms, 36 k-points, bands at 16 k-points): 16 s each on 4 vCPUs (AMD EPYC), summing to 48 s.", "Together these used 30 vCPU-minutes."]}}